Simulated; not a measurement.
{"formula": "Co2VO3(PO4)", "space_group": "Cm", "property": "band gap and magnetic moments under pressure", "method": {"name": "r²SCAN+U (U = 2.3 eV on Co and 1 eV on V), from cells of slightly less and more volume with the shape and atoms relaxed, at 0 K", "program": "dft", "known_error": "In our tests of r²SCAN on nine mostly stiff crystals without moments, the gap's dE/d ln V was on average 1.0 eV from the measured one and its dE/dP 7 meV per GPa, though a soft crystal's error per GPa can be many times that, and those tests say nothing of a magnet's slopes."}, "notes": ["The remaining notes are on the crystal's structure and ground state.", "In our tests on oxides, the gap in r²SCAN with a U missed measured ones by 0.5 eV on average, and was about as often too wide as too narrow.", "r²SCAN+U can choose the wrong magnetic order, or give one to a crystal that really has none."], "caution": "The crystal's structure or ground state is in some doubt; see the notes after the results.", "structure": {"cell": {"a": 6.364, "b": 8.432, "c": 4.773, "beta": 102.69}, "sites": [["Co", "4b", 0, 0.1906, 0], ["V", "2a", 0.2526, 0, 0.5962], ["P", "2a", 0.722, 0, 0.4071], ["O", "2a", 0.1181, 0, 0.2426], ["O", "2a", 0.5227, 0, 0.5426], ["O", "2a", 0.9134, 0, 0.6725], ["O", "4b", 0.2224, 0.3501, 0.2265], ["O", "4b", 0.2575, 0.171, 0.7883]], "relaxed_in": "r²SCAN+U (U = 2.3 eV on Co and 1 eV on V)", "starting_structure": "a calculated one from the Open Quantum Materials Database"}, "values": {"gap_slope_with_pressure_meV_per_GPa": -27.7, "gap_slope_with_log_volume_eV": 3.47, "least_direct_gap_slope_with_log_volume_eV": 3.14, "log_moment_slope_with_log_volume": -0.01, "hydrostatic_bulk_modulus_GPa": 125}, "ground_state": {"method": "r²SCAN+U", "program": "dft", "energy_above_hull_meV_per_atom": 9, "band_gap_eV": 2.23, "magnetic_order": "ferromagnetic", "kind_of_order_is_decided_in_this_method": false}, "notes_on_the_results": {"notes": ["With 2% less and more volume (steps of 0.02 in ln V), and the shape and atoms relaxed, in the same magnetic order, the pressure changes by +2.63 and −2.38 GPa, which is a bulk modulus of 125 GPa. Each 1% of volume changes a by 0.38%, b by 0.41% and c by 0.28%, and the angles too.", "The r²SCAN+U gap changes by −69 meV when squeezed and by +70 meV when stretched, so dE/d ln V is 3.47 eV and dE/dP is −27.7 meV per GPa.", "The least direct gap changes by −63 meV when squeezed and by +63 meV when stretched, so its dE/d ln V is 3.14 eV and its dE/dP is −25.1 meV per GPa.", "The integral of the spin density's size, which is 0.55 μB per atom, changes by +0.02% when squeezed and by −0.02% when stretched, so d ln m/d ln V is −0.01. The net moment doesn't change.", "The remaining notes are on the crystal's structure and ground state.", "The magnetic order is undecided, since the lowest states are too close to rank with confidence."]}, "run_times": {"this_property": ["r²SCAN+U relaxation in a fixed cell, 9 runs (11 atoms, 324 k-points, spin-polarised): from 29 s (2 steps) to 77 s (6 steps) on 16 vCPUs (AMD EPYC), summing to 9.0 min.", "r²SCAN+U single point with band energies, 3 runs (11 atoms, 324 k-points, bands at 70 k-points, spin-polarised): 25 to 29 s each on 16 vCPUs (AMD EPYC), summing to 81 s.", "Together these used 2.8 vCPU-hours."]}}